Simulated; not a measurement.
{"formula": "In2TeS2", "space_group": "I4_1md", "property": "second-order optical susceptibility", "method": {"name": "r²SCAN perturbation theory to third order, for the electrons at low frequency with the ions held, on the structure from r²SCAN+rVV10", "program": "The DFT code, with our own scripts for the figures over directions", "known_error": "In our tests on 17 crystals with gaps over 1.5 eV in r²SCAN, a main entry was typically 15% from the one measured with infrared light and at worst 3 times it, in NaNO₂, and small entries were far rougher."}, "notes": ["The response has local fields but no excitons, and keeps r²SCAN's own gap, which is about 2.0 eV on its k-mesh, though a mesh can miss the band edges.", "d is half of χ⁽²⁾, in Voigt's notation with x, y and z along a, b and c. Symmetry, and Kleinman's at low frequency, gives the entries that aren't listed, and all change sign in the inverted crystal.", "A powder's d is Kurtz and Perry's root mean square over orientations, which ignores phase matching. The largest d is a size, without its sign.", "Miller's ratio is the powder's d over the cube of the mean linear susceptibility.", "The values leave out spin–orbit coupling.", "The remaining notes are on the crystal's structure and ground state.", "The gap in r²SCAN+rVV10 is typically 20 to 30% too narrow, by our tests."], "caution": "Some of these results are doubtful; see the notes after them.", "structure": {"cell": {"a": 7.529, "c": 10.933}, "sites": [["In", "8b", 0, 0.2285, 0], ["Te", "4a", 0, 0, 0.5844], ["S", "8b", 0, 0.2554, 0.2255]], "relaxed_in": "r²SCAN+rVV10", "starting_structure": "a calculated one, made by putting other elements into a structure from the Materials Project or the Crystallography Open Database and relaxing it with the learned potential PET-OMat"}, "values": {"powder_d_pm_per_V": 5.67, "largest_d_with_pump_and_harmonic_polarised_alike_pm_per_V": 11.8, "light_polarised_for_that_d": "along c", "d_pm_per_V": {"d33": 11.8, "d31": -4.61}, "refractive_indices_for_light_polarised": {"across c": 2.372, "along c": 2.311}, "miller_ratio_pm_per_V": 0.061}, "ground_state": {"method": "r²SCAN+rVV10", "program": "dft", "energy_above_hull_meV_per_atom": 34, "magnetic_order": "none"}, "notes_on_the_results": {"notes": ["The k-points, the basis and the real-space grids leave an error of up to about 12% of the largest entry of χ⁽²⁾. That is the program's own bound, whose part from the k-points was 2 to 25 times the true error in our tests."]}, "run_times": {"this_property": ["r²SCAN DFPT Raman tensors and χ⁽²⁾ with their ground state (10 atoms, 3×3×3 k-mesh, 4×4×4 k-mesh for the field's response in a reduced basis): 6.6 min on 16 vCPUs (AMD EPYC)."]}}